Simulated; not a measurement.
{"step": "CH2N* → HCN* + H*", "face": "MnP-type RhSi(011)", "about": "Part of a network of reactions for the thermal atomic layer deposition of RhSi on itself. The slab was cut from the crystal at rev-vdW-DF2's lattice (a = 5.570, b = 3.107, c = 6.393 Å), and is 7.0 Å thick, with its lowest 50% of atoms held and Si outermost. In rev-vdW-DF2 it had the lowest surface energy of 38 endings of 9 low-index faces that aren't polar, each in its smallest cell, at chemical potentials midway between those of the film's equilibria with its two neighbouring solids. In rev-vdW-DF2's tests of this slab with Cl, CO and an adatom, a finer k-mesh than the energies' moved an energy of adsorption by up to 0.02 eV (1.2%), and more held layers by 0.05 eV (3.8%), where the percentages are of those energies' mean size. The film is taken to be this form of the crystal, though it may grow in another, or be amorphous.", "method": "Plane-wave PAW DFT in our DFT code. rev-vdW-DF2 made the structures and vibrations, from starts that learned potentials proposed, and r²SCAN+rVV10, optB88-vdW and RPBE are single points on those structures. optB88-vdW is close kin to rev-vdW-DF2, so their agreement shows little, and RPBE has no dispersion, so it binds large fragments too weakly. A star marks what is adsorbed. Each fragment is alone in its cell on a clean face, where a film that grows is crowded and rough. Energies are electronic, with no zero-point energy unless they say so. The slab is Rh48Si48, with its lowest 48 atoms held, in a cell of 1.58 nm² by 25 Å, with a dipole correction. Its k-mesh is 2×2 shifted for structures and 2×2 shifted for energies, which are extrapolated from a Gaussian smearing of 0.2 eV. Each energy had a search for lower electronic states. rev-vdW-DF2's also tested for a magnet, and the other methods have spin only where it found one. Wavenumbers are with the slab held still, so by the reduced mass the stretch of a bond to one of its atoms is too low, by up to about half where that atom is much the lighter. Reactants and products are each at their lowest found, and apart, from runs that aren't among those timed here. Atoms count as bonded within 1.22 times the sum of their covalent radii plus 0.1 Å, and hollows of different stacking aren't told apart.", "search": "The learned potential PET-MAD began 18 scans and 40 guesses with the bonds half made, and refined the lowest, which it also tried at 24 other places. Another learned potential climbed from 32 copies of the lowest tops. DFT tried 3 of the lowest paths, and a lower one may exist. Moves between sites and conformers are taken to be faster than the step. One calculator jumped between all these structures, which is the likely cause of any warning on its trajectory's energy.", "known_errors": ["Against 15 barriers of small molecules on Ru, Rh, Ir and NiAl, derived from measurements (three are those of functionals that match molecular beams, one of them RPBE), the mean absolute error was 0.41 eV (46% of the mean size) in rev-vdW-DF2, 0.50 (55%) in r²SCAN+rVV10, 0.35 (39%) in optB88-vdW and 0.16 (18%) in RPBE. On average rev-vdW-DF2 put the 7 from the gas 0.56 eV (77%) too low, the 5 splittings on the surface 0.29 eV (31%) too low and the 3 recombinations 0.28 eV (22%) too high. In rev-vdW-DF2, 29 differences between them of over 0.2 eV (0.87 on average) were 58% off, and 86% had the right sign. So rev-vdW-DF2 missed our pass mark (0.2 eV and 25%, with differences under 50% off and 85% right in sign). RPBE met it. Trends between faces are barely tested. No measured case had a halogen, a precursor or a large ligand, or was on Mo or a silicide.", "A random 162 steps were searched again on PET-MAD alone, about three times as hard and from another seed. In rev-vdW-DF2 its top was over 0.1 eV lower (about 14% of a typical barrier) in 24, and that much higher in 11. Only 10 of the lower ones were converged saddles that lead to the products, and those were at most 0.5 eV lower.", "As a test of the program alone, VASP made r²SCAN+rVV10 single points on the same structures for 1099 steps of smaller fragments without spin. Its barriers differed from our DFT code's by a mean 0.004 eV (0.6% of their mean size), and by at most 0.03."], "outcome": "The top is a saddle that was converged on DFT's forces, with a negative curvature along its mode. DFT relaxations from its two sides gave the structures before and after it. Those could stop at 0.05 eV/Å, so either may be a shelf and no true minimum.", "top_above_the_reactants_eV": {"rev-vdW-DF2": 0.89, "r²SCAN+rVV10": 0.92, "optB88-vdW": 1.03, "RPBE": 1.13, "range": "0.24 eV, 24% of their mean size (0.14 eV without RPBE)"}, "reaction_energy_eV": {"rev-vdW-DF2": 0.3, "r²SCAN+rVV10": 0.27, "optB88-vdW": 0.35, "RPBE": 0.48, "range": "0.21 eV, 60% of their mean size (0.08 eV without RPBE)", "signs": "agree"}, "rates": {"about": "By transition-state theory, at kT/h over the highest in free energy of the top and the two sides, with no tunnelling, diffusion or count of equivalent paths. Where two fragments meet, a constant is per site, and is to be multiplied by both coverages. The adsorbate's atoms vibrate harmonically on a rigid slab, with imaginary modes and those under 50 cm⁻¹ raised to that, which understates the entropy of what is loosely bound.", "°C": [200, 300, 400], "forward": {"rev-vdW-DF2_zero_point_change_to_the_top_eV": -0.16, "rev-vdW-DF2_prefactor_over_the_top_at_300_°C_per_s": "6.9e+11", "log10_rate_constant_per_s": {"rev-vdW-DF2": [4.0, 5.4, 6.4], "r²SCAN+rVV10": [3.7, 5.1, 6.1], "optB88-vdW": [2.6, 4.2, 5.4], "RPBE": [1.4, 3.3, 4.6], "range": [2.6, 2.1, 1.8], "range_without_RPBE": [1.4, 1.2, 1.0]}}, "backward": {"rev-vdW-DF2_zero_point_change_to_the_top_eV": -0.06, "rev-vdW-DF2_prefactor_over_the_top_at_300_°C_per_s": "8.2e+12", "log10_rate_constant_per_s": {"rev-vdW-DF2": [7.3, 8.3, 9.0], "r²SCAN+rVV10": [6.6, 7.8, 8.6], "optB88-vdW": [6.4, 7.6, 8.4], "RPBE": [6.6, 7.8, 8.6], "range": [0.9, 0.7, 0.6], "range_without_RPBE": [0.9, 0.7, 0.6]}}}, "in_rev-vdW-DF2": {"apart": {"CH2N*": "N to 1 Si", "HCN*": "C to 1 Rh and 1 Si; N to 1 Si", "H*": "H to 1 Si"}, "along_the_path": {"before": {"eV_against_the_top_on_the_structures_mesh": -0.91, "parting_C1–H2_Å": 1.11, "bonded": "N to 1 Si"}, "top": {"eV_against_the_top_on_the_structures_mesh": 0.0, "parting_C1–H2_Å": 1.46, "bonded": "C to 1 Rh; H to 2 Rh; N to 1 Si"}, "after": {"eV_against_the_top_on_the_structures_mesh": -0.25, "parting_C1–H2_Å": 2.23, "bonded": "C to 1 Rh and 1 Si; H to 2 Rh; N to 1 Si"}}, "at_the_top": {"bonds_to_the_slab_Å": {"C1–Rh(s)": [2.26], "H2–Rh(s)": [1.8, 1.98], "N4–Si(s)": [1.8]}, "own_bonds_Å": {"C1–H3": 1.1, "C1–N4": 1.26}, "bader_charge_e": -0.77, "bader_charges_e": {"C1": 0.59, "H2": -0.0, "H3": 0.09, "N4": -1.45}, "work_function_eV": {"clean": 4.84, "with_it": 4.88}, "d_band_centre_of_the_bonded_atoms_when_clean_eV": -2.07, "largest_move_of_a_slab_atom_Å": 0.19, "wavenumbers_cm-1": "692i 156 218 343 378 545 755 805 1085 1248 1564 2971", "structure_Å": "C1 0.00 0.00 1.59; H2 0.85 -0.62 0.58; H3 -0.03 -0.78 2.37; N4 -0.07 1.24 1.79; Rh(s) -0.53 -0.44 -0.56; Rh(s) 2.11 -1.37 -0.75; Si(s) -0.33 2.03 0.19"}}, "run_times": ["a search for a fragment's poses with the learned potential PET-MAD (100 atoms): 382 s on 16 vCPUs (Intel Xeon).", "a search for a step's saddles with the learned potential PET-MAD (100 atoms): 2,312 s on 16 vCPUs (Intel Xeon).", "rev-vdW-DF2 search for a saddle and its ends in our DFT code, with the learned potential PET-MAD choosing the steps, 2 runs (100 atoms): 704 to 722 s each on 16 vCPUs (AMD EPYC).", "rev-vdW-DF2 relaxation of a slab in our DFT code (96 atoms): 34 s on 16 vCPUs (AMD EPYC).", "rev-vdW-DF2 single point on a slab in our DFT code, with a search for lower electronic states, 3 runs (96 to 100 atoms): 30 to 881 s each on 16 vCPUs (AMD EPYC, Intel Xeon).", "r²SCAN+rVV10 single point on a slab in our DFT code, with a search for lower electronic states, 2 runs (96 to 100 atoms): 138 to 250 s each on 16 vCPUs (AMD EPYC, Intel Xeon).", "optB88-vdW single point on a slab in our DFT code, with a search for lower electronic states, 2 runs (96 to 100 atoms): 26 to 41 s each on 16 vCPUs (AMD EPYC).", "RPBE single point on a slab in our DFT code, with a search for lower electronic states, 2 runs (96 to 100 atoms): 19 to 64 s each on 16 vCPUs (AMD EPYC, Intel Xeon).", "searches for saddles and their ends with a learned potential, and not DFT (100 atoms): 8 s on one shared H100.", "rev-vdW-DF2 force constants of an adsorbate by finite differences in our DFT code (100 atoms): 536 s on 16 vCPUs (AMD EPYC)."]}